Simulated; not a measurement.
{"layers_of": "Cl", "formula": "Cl", "series": "Only the coverage changes.", "face": "Ru(0001)", "about": "Part of a network of reactions for the thermal atomic layer deposition of Ru on itself. The slab was cut from the crystal at rev-vdW-DF2's lattice (a = 2.711, c = 4.276 Å), and is 6.4 Å thick, with its lowest 50% of atoms held. In rev-vdW-DF2's tests of this slab with Cl, CO and an adatom, a finer k-mesh than the energies' moved an energy of adsorption by up to 0.01 eV (0.5%), a wider cell (where the site was the same) by 0.01 eV (0.6%), and more held layers by 0.07 eV (3.3%), where the percentages are of those energies' mean size.", "method": "Plane-wave PAW DFT in our DFT code. rev-vdW-DF2 made the structures and vibrations, from starts that learned potentials proposed, and r²SCAN+rVV10, optB88-vdW and RPBE are single points on those structures. optB88-vdW is close kin to rev-vdW-DF2, so their agreement shows little. RPBE has no dispersion, so it binds large fragments too weakly, to the slab and to each other. A star marks what is adsorbed. Energies are electronic, with no zero-point energy unless they say so. PET-MAD ran with D3 dispersion. The slab is Ru64, with its lowest 32 atoms held, in a cell of 1.02 nm² by 22.5 Å, with a dipole correction. Its k-mesh is 2×2 shifted for structures and 3×3 shifted for energies, which are extrapolated from a Gaussian smearing of 0.2 eV. Each energy had a search for lower electronic states. rev-vdW-DF2's also tested for a magnet, and the other methods have spin only where it found one. Each layer is the lowest that was found with every copy whole and touching the slab, and with no atom of the slab over about 1.8 Å from its site. It has to repeat with the cell, so an order that doesn't fit is missed. Copies may not come within bonding distance, of about 1.25 single bonds, except by metal, Si or B atoms, or as bare P. Nothing here tests a layer against breaking up, or against a compound of the film.", "known_errors": ["Against 9 binding energies of H, O and small molecules on Ru, Rh and Ir, derived from measurements, the mean absolute error was 0.33 eV (29% of the mean size) in rev-vdW-DF2, 0.49 (43%) in r²SCAN+rVV10, 0.33 (29%) in optB88-vdW and 0.29 (25%) in RPBE. In rev-vdW-DF2, all of them were too strong. RPBE's error is mostly that of NH₃ and two alkanes, which it binds too weakly or not at all. In rev-vdW-DF2, 7 differences between them of over 0.2 eV (0.61 on average) were 25% off, and 100% had the right sign. So rev-vdW-DF2 missed our pass mark (0.2 eV and 25%, with differences under 50% off and 85% right in sign). Trends between faces are barely tested. No measured case had a halogen, a precursor or a large ligand, or was on Mo or a compound.", "Against the 7 densest layers seen in vacuum on Ru and Rh, the mean absolute error was 0.10 of a layer (17% of the mean size) in rev-vdW-DF2, 0.14 (23%) in r²SCAN+rVV10, 0.10 (17%) in optB88-vdW and 0.08 (14%) in RPBE. Ours end where one more molecule binds by under 30 kT, partly at assumed temperatures, and Cl's and Br's were 56% and 31% too dense in rev-vdW-DF2, though slow sticking may limit the measured ones. Against 2 measured falls of binding with coverage on Ru, the mean absolute error was 0.18 eV (41% of the mean size) in rev-vdW-DF2, 0.15 (34%) in r²SCAN+rVV10, 0.18 (40%) in optB88-vdW and 0.07 (16%) in RPBE. So rev-vdW-DF2 met our pass mark (20% in the layers, and 0.2 eV and 50% in the falls). No measured case was of a large ligand, or on Mo or a compound.", "For 42 random fragments and faces, a search twice as long from another seed differed by 0.010 eV a copy on average over 216 counts (4% of their mean change with coverage), and 0.24 at worst, where no atom of the slab had moved by over 0.8 Å. Where one had, it was 0.037 eV a copy on average over 69 counts (11% of their mean change with coverage), and 0.23 at worst.", "In 54 random cases with no spin in the narrower cells, VASP's r²SCAN+rVV10 gave the changes in a copy's mean energy with coverage within 0.011 eV of this program's on average (2.4% of their mean size), and 0.05 eV at worst."], "search": "At each count the learned potential PET-MAD began 64 to 80 relaxations, of ordered and random arrangements and of changes to the lowest. Another learned potential also ranked the lowest, with short anneals. DFT relaxed up to 4 of each count, and a lower one may exist.", "reaction": "½ Cl2(g) → Cl*", "how_to_read": "A further copy's energy is the mean for those added since the row before. Structures have z from the clean slab's highest atom. Only the last listed copy vibrates, with everything else still, and it needn't be a typical one.", "clean_face_in_rev-vdW-DF2": {"sides_Å": [[10.84, 0.0], [-5.42, 9.39]], "repeats_of_its_smallest_cell": 16, "work_function_eV": 5.3, "highest_atoms_Å": "Ru 0.01 1.56 -2.06; Ru -1.35 3.91 -2.06; Ru -2.70 6.26 -2.06; Ru -4.06 8.60 -2.06; Ru 2.72 1.56 -2.06; Ru 1.36 3.91 -2.06; Ru 0.01 6.26 -2.06; Ru -1.35 8.60 -2.06; Ru 5.43 1.56 -2.06; Ru 4.07 3.91 -2.06; Ru 2.72 6.26 -2.06; Ru 1.36 8.60 -2.06; Ru 8.14 1.56 -2.06; Ru 6.78 3.91 -2.06; Ru 5.43 6.26 -2.06; Ru 4.07 8.60 -2.06; Ru 1.36 0.78 0.00; Ru 0.00 3.13 0.00; Ru -1.35 5.48 0.00; Ru -2.71 7.82 0.00; Ru 4.07 0.78 0.00; Ru 2.71 3.13 0.00; Ru 1.36 5.48 0.00; Ru 0.00 7.82 0.00; Ru 6.78 0.78 0.00; Ru 5.42 3.13 0.00; Ru 4.07 5.48 0.00; Ru 2.71 7.82 0.00; Ru 9.49 0.78 0.00; Ru 8.13 3.13 0.00; Ru 6.78 5.48 0.00; Ru 5.42 7.82 0.00"}, "layers": [{"copies": 1, "per_nm²": 1.0, "each_further_copy_eV": {"rev-vdW-DF2": -2.61, "r²SCAN+rVV10": -2.89, "optB88-vdW": -2.57, "RPBE": -2.1, "range": "0.79 eV, 31% of their mean size (0.32 eV without RPBE)", "signs": "agree"}, "in_rev-vdW-DF2": {"copies_by_their_bonds": {"Cl to 3 Ru": 1}, "bonds_to_the_slab_Å": {"Cl–Ru": "2.47 to 2.48"}, "mean_bader_charge_e": -0.44, "work_function_eV": 5.22, "largest_move_of_a_slab_atom_Å": 0.04, "the_last_copy's_wavenumbers_cm-1": "133 135 248", "structure_Å": "Cl 0.00 4.70 1.93"}}, {"copies": 3, "per_nm²": 2.9, "each_further_copy_eV": {"rev-vdW-DF2": -2.62, "r²SCAN+rVV10": -2.9, "optB88-vdW": -2.59, "RPBE": -2.1, "range": "0.80 eV, 31% of their mean size (0.31 eV without RPBE)", "signs": "agree"}, "mean_of_all_copies_eV": {"rev-vdW-DF2": -2.62, "r²SCAN+rVV10": -2.9, "optB88-vdW": -2.58, "RPBE": -2.1}, "in_rev-vdW-DF2": {"copies_by_their_bonds": {"Cl to 3 Ru": 3}, "bonds_to_the_slab_Å": {"Cl–Ru": "2.46 to 2.49"}, "to_the_nearest_other_copy_Å": "4.65 to 4.66", "mean_bader_charge_e": -0.44, "work_function_eV": 5.09, "largest_move_of_a_slab_atom_Å": 0.03, "the_last_copy's_wavenumbers_cm-1": "129 136 248", "structure_Å": "Cl 2.72 4.71 1.93; Cl 6.75 7.05 1.93; Cl 2.72 9.37 1.93"}}, {"copies": 4, "per_nm²": 3.9, "each_further_copy_eV": {"rev-vdW-DF2": -2.63, "r²SCAN+rVV10": -2.92, "optB88-vdW": -2.6, "RPBE": -2.09, "range": "0.83 eV, 32% of their mean size (0.32 eV without RPBE)", "signs": "agree"}, "mean_of_all_copies_eV": {"rev-vdW-DF2": -2.62, "r²SCAN+rVV10": -2.91, "optB88-vdW": -2.59, "RPBE": -2.1}, "in_rev-vdW-DF2": {"copies_by_their_bonds": {"Cl to 3 Ru": 4}, "bonds_to_the_slab_Å": {"Cl–Ru": "2.46 to 2.50"}, "to_the_nearest_other_copy_Å": "4.14 to 4.16", "mean_bader_charge_e": -0.44, "work_function_eV": 5.07, "largest_move_of_a_slab_atom_Å": 0.03, "the_last_copy's_wavenumbers_cm-1": "125 126 240", "structure_Å": "Cl 2.71 4.71 1.93; Cl 6.76 7.04 1.93; Cl 2.72 9.38 1.93; Cl -1.35 3.91 1.94"}}, {"copies": 6, "per_nm²": 5.9, "each_further_copy_eV": {"rev-vdW-DF2": -2.33, "r²SCAN+rVV10": -2.6, "optB88-vdW": -2.32, "RPBE": -1.78, "range": "0.82 eV, 36% of their mean size (0.28 eV without RPBE)", "signs": "agree"}, "mean_of_all_copies_eV": {"rev-vdW-DF2": -2.53, "r²SCAN+rVV10": -2.8, "optB88-vdW": -2.5, "RPBE": -1.99}, "in_rev-vdW-DF2": {"copies_by_their_bonds": {"Cl to 3 Ru": 4, "Cl to 2 Ru": 2}, "bonds_to_the_slab_Å": {"Cl–Ru": "2.44 to 2.60"}, "to_the_nearest_other_copy_Å": "3.44 to 3.60", "mean_bader_charge_e": -0.43, "work_function_eV": 5.26, "largest_move_of_a_slab_atom_Å": 0.04, "the_last_copy_is_bonded": "Cl to 3 Ru", "the_last_copy's_wavenumbers_cm-1": "111 134 246", "structure_Å": "Cl 1.35 7.69 2.05; Cl 5.41 1.63 1.94; Cl 2.81 4.58 1.95; Cl 10.83 0.68 2.05; Cl -3.99 6.94 1.94; Cl -1.38 3.98 1.95"}}, {"copies": 7, "per_nm²": 6.9, "each_further_copy_eV": {"rev-vdW-DF2": -1.96, "r²SCAN+rVV10": -2.13, "optB88-vdW": -2.03, "RPBE": -1.47, "range": "0.66 eV, 35% of their mean size (0.17 eV without RPBE)", "signs": "agree"}, "mean_of_all_copies_eV": {"rev-vdW-DF2": -2.45, "r²SCAN+rVV10": -2.71, "optB88-vdW": -2.43, "RPBE": -1.92}, "in_rev-vdW-DF2": {"copies_by_their_bonds": {"Cl to 2 Ru": 6, "Cl to 3 Ru": 1}, "bonds_to_the_slab_Å": {"Cl–Ru": "2.40 to 2.50"}, "to_the_nearest_other_copy_Å": "3.61 to 4.13", "mean_bader_charge_e": -0.43, "work_function_eV": 5.51, "largest_move_of_a_slab_atom_Å": 0.05, "the_last_copy_is_bonded": "Cl to 2 Ru", "the_last_copy's_wavenumbers_cm-1": "74 135 259", "structure_Å": "Cl 0.10 5.43 2.06; Cl 4.01 2.92 2.03; Cl 4.06 7.05 1.92; Cl -3.17 9.07 2.03; Cl 7.46 4.43 2.06; Cl 0.43 9.20 2.01; Cl 10.04 1.92 2.05"}}, {"copies": 8, "per_nm²": 7.9, "each_further_copy_eV": {"rev-vdW-DF2": -1.48, "r²SCAN+rVV10": -1.68, "optB88-vdW": -1.46, "RPBE": -0.79, "range": "0.89 eV, 66% of their mean size (0.22 eV without RPBE)", "signs": "agree"}, "mean_of_all_copies_eV": {"rev-vdW-DF2": -2.33, "r²SCAN+rVV10": -2.58, "optB88-vdW": -2.31, "RPBE": -1.78}, "in_rev-vdW-DF2": {"copies_by_their_bonds": {"Cl to 3 Ru": 8}, "bonds_to_the_slab_Å": {"Cl–Ru": "2.38 to 2.66"}, "to_the_nearest_other_copy_Å": "3.46 to 3.47", "mean_bader_charge_e": -0.42, "work_function_eV": 5.5, "largest_move_of_a_slab_atom_Å": 0.06, "the_last_copy's_wavenumbers_cm-1": "116 119 254", "structure_Å": "Cl 5.14 6.08 2.02; Cl 7.85 1.39 2.02; Cl -1.64 8.43 2.02; Cl 1.59 7.18 2.00; Cl -2.47 4.83 2.00; Cl 1.07 3.73 2.02; Cl 0.24 0.13 2.00; Cl 4.31 2.48 2.00"}}, {"copies": 9, "per_nm²": 8.8, "each_further_copy_eV": {"rev-vdW-DF2": -1.16, "r²SCAN+rVV10": -1.29, "optB88-vdW": -1.24, "RPBE": -0.57, "range": "0.72 eV, 68% of their mean size (0.13 eV without RPBE)", "signs": "agree"}, "mean_of_all_copies_eV": {"rev-vdW-DF2": -2.2, "r²SCAN+rVV10": -2.44, "optB88-vdW": -2.19, "RPBE": -1.64}, "in_rev-vdW-DF2": {"copies_by_their_bonds": {"Cl to 2 Ru": 6, "Cl to 3 Ru": 2, "Cl to 1 Ru": 1}, "bonds_to_the_slab_Å": {"Cl–Ru": "2.29 to 2.58"}, "to_the_nearest_other_copy_Å": "3.32 to 3.76", "mean_bader_charge_e": -0.4, "work_function_eV": 5.84, "largest_move_of_a_slab_atom_Å": 0.12, "the_last_copy_is_bonded": "Cl to 2 Ru", "the_last_copy's_wavenumbers_cm-1": "91 129 271", "structure_Å": "Cl 3.02 0.76 2.08; Cl -0.30 0.76 2.07; Cl 4.92 4.05 2.08; Cl -2.20 4.04 2.08; Cl -4.06 7.04 1.93; Cl 1.36 3.91 1.95; Cl 3.26 6.92 2.07; Cl 6.78 0.78 2.31; Cl -0.54 6.93 2.07"}}, {"copies": 11, "per_nm²": 10.8, "each_further_copy_eV": {"rev-vdW-DF2": -0.78, "r²SCAN+rVV10": -0.86, "optB88-vdW": -0.67, "RPBE": 0.15, "range": "1.01 eV, 164% of their mean size (0.19 eV without RPBE)", "signs": "differ, but only by RPBE's"}, "mean_of_all_copies_eV": {"rev-vdW-DF2": -1.94, "r²SCAN+rVV10": -2.15, "optB88-vdW": -1.92, "RPBE": -1.32}, "in_rev-vdW-DF2": {"copies_by_their_bonds": {"Cl to 3 Ru": 7, "Cl to 1 Ru": 4}, "bonds_to_the_slab_Å": {"Cl–Ru": "2.32 to 2.50"}, "to_the_nearest_other_copy_Å": "3.05 to 3.15", "mean_bader_charge_e": -0.36, "work_function_eV": 5.9, "largest_move_of_a_slab_atom_Å": 0.05, "the_last_copy_is_bonded": "Cl to 1 Ru", "the_last_copy's_wavenumbers_cm-1": "157 158 263", "structure_Å": "Cl 6.78 7.04 1.92; Cl 1.35 0.83 2.36; Cl 3.91 2.44 1.90; Cl 4.05 8.62 1.88; Cl 9.64 2.44 1.89; Cl -1.32 5.46 2.37; Cl 1.35 6.86 1.89; Cl 6.78 3.88 1.87; Cl 4.02 5.45 2.36; Cl -1.33 8.62 1.87; Cl 1.36 10.17 2.37"}}, {"copies": 12, "per_nm²": 11.8, "each_further_copy_eV": {"rev-vdW-DF2": -0.95, "r²SCAN+rVV10": -1.09, "optB88-vdW": -0.9, "RPBE": -0.09, "range": "1.00 eV, 132% of their mean size (0.19 eV without RPBE)", "signs": "agree"}, "mean_of_all_copies_eV": {"rev-vdW-DF2": -1.86, "r²SCAN+rVV10": -2.06, "optB88-vdW": -1.83, "RPBE": -1.22}, "in_rev-vdW-DF2": {"copies_by_their_bonds": {"Cl to 3 Ru": 8, "Cl to 1 Ru": 4}, "bonds_to_the_slab_Å": {"Cl–Ru": "2.33 to 2.47"}, "to_the_nearest_other_copy_Å": "3.13 to 3.16", "mean_bader_charge_e": -0.36, "work_function_eV": 5.87, "largest_move_of_a_slab_atom_Å": 0.05, "the_last_copy_is_bonded": "Cl to 1 Ru", "the_last_copy's_wavenumbers_cm-1": "166 168 259", "structure_Å": "Cl 2.72 1.56 1.87; Cl 0.01 6.26 1.87; Cl 5.42 3.13 2.37; Cl -2.71 7.82 2.37; Cl 0.00 3.13 2.37; Cl 2.71 4.69 1.91; Cl 5.43 6.26 1.87; Cl 8.14 1.56 1.87; Cl 8.13 4.69 1.91; Cl 10.84 0.00 1.91; Cl 5.42 0.00 1.91; Cl 2.71 7.82 2.37"}}, {"copies": 13, "per_nm²": 12.8, "each_further_copy_eV": {"rev-vdW-DF2": 2.81, "r²SCAN+rVV10": 3.25, "optB88-vdW": 2.85, "RPBE": 3.69, "range": "0.88 eV, 28% of their mean size (0.44 eV without RPBE)", "signs": "agree"}, "mean_of_all_copies_eV": {"rev-vdW-DF2": -1.5, "r²SCAN+rVV10": -1.65, "optB88-vdW": -1.47, "RPBE": -0.84}, "in_rev-vdW-DF2": {"copies_by_their_bonds": {"Cl to 3 Ru": 7, "Cl to 1 Ru": 6}, "bonds_to_the_slab_Å": {"Cl–Ru": "2.26 to 2.55"}, "to_the_nearest_other_copy_Å": "2.82 to 2.93", "mean_bader_charge_e": -0.32, "work_function_eV": 5.7, "largest_move_of_a_slab_atom_Å": 0.12, "the_last_copy_is_bonded": "Cl to 1 Ru", "the_last_copy's_wavenumbers_cm-1": "208 212 271", "structure_Å": "Cl -1.18 6.94 1.95; Cl 6.60 6.94 1.95; Cl 5.60 3.03 2.34; Cl -0.18 3.03 2.34; Cl 8.13 1.56 1.81; Cl 1.24 5.54 2.32; Cl 2.71 8.03 2.34; Cl 8.13 4.50 1.90; Cl 4.18 5.54 2.32; Cl -2.71 9.60 1.95; Cl 5.24 9.49 1.91; Cl 5.59 0.10 1.90; Cl 2.71 3.00 2.32"}}], "denser_layers": "The search stopped once further copies bound over 3.5 eV more weakly than a lone one on PET-MAD. Beyond 12 in the cell further copies bind over 3.5 eV more weakly than a lone one in rev-vdW-DF2, so those rows are forced packings. A real layer may saturate well before that.", "whether_the_methods_agree_on_further_copies": {"margin_eV": 0.05, "on_each_member's_sign": {"agree": 9, "disagree": 1}, "on_each_pair's_order": {"agree": 42, "disagree": 0, "too_close_to_tell": 3}}, "run_times": ["a search for a fragment's layers with the learned potential PET-MAD (77 atoms): 969 s on 16 vCPUs (AMD EPYC).", "anneals by molecular dynamics, and relaxations with a learned potential, and not DFT, 10 runs (65 to 77 atoms): 91 to 149 s each on one shared H100.", "relaxations with a learned potential, and not DFT, 10 runs (65 to 77 atoms): 1 to 3 s each on one shared H100.", "rev-vdW-DF2 relaxation of a slab in our DFT code, 38 runs (64 to 77 atoms): 26 to 94 s each on 16 vCPUs (AMD EPYC).", "rev-vdW-DF2 single point on a slab in our DFT code, with a search for lower electronic states, 12 runs (64 to 77 atoms): 16 to 310 s each on 16 vCPUs (AMD EPYC).", "r²SCAN+rVV10 single point on a slab in our DFT code, with a search for lower electronic states, 11 runs (64 to 77 atoms): 95 to 159 s each on 16 vCPUs (AMD EPYC, Intel Xeon).", "optB88-vdW single point on a slab in our DFT code, with a search for lower electronic states, 11 runs (64 to 77 atoms): 31 to 43 s each on 16 vCPUs (AMD EPYC).", "RPBE single point on a slab in our DFT code, with a search for lower electronic states, 11 runs (64 to 77 atoms): 24 to 32 s each on 16 vCPUs (AMD EPYC).", "rev-vdW-DF2 force constants of an adsorbate by finite differences in our DFT code, 10 runs (65 to 77 atoms): 49 to 77 s each on 16 vCPUs (AMD EPYC)."]}